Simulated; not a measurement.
{"formula": "U2Co3Si5", "space_group": "Ibam", "property": "Bader charges", "method": {"name": "r²SCAN, with Bader's analysis of the density", "program": "our DFT code", "known_error": "In our tests on over 100 crystals, our DFT code's and VASP's mean charges of an element differed by 0.01 e in the median, and by about 0.3 e at most, in perchlorates, where our DFT code's match a calculation with all the electrons."}, "notes": ["Sites are numbered by element in the order of the structure's list, and are given only where an element's atoms differ by 0.05 e or more.", "A Bader charge is not an oxidation state: in a salt it's usually smaller, and in an alloy it also counts how the atoms share the space.", "Our own script averages the atoms' charges, and gives any maximum of the density on a bond between two like atoms of a non-metal or metalloid to those atoms.", "Electrons between the atoms, as in an electride, count as an atom's unless the density has a maximum there.", "The values leave out spin–orbit coupling.", "The remaining notes are on the crystal's structure and ground state.", "A partly filled 5f shell has several states in r²SCAN, and a calculation can end in one that is up to 0.1 eV per atom above the lowest, with another gap and another ranking of the magnetic orders. In our tests, r²SCAN's volumes for metals with moments on uranium ran from 4% too small to 7% too large.", "DFT can miss strong correlation in the 5f bands of uranium, so the real states at the Fermi level may be quite different.", "r²SCAN can give a metal moments that are too large, or that the real one lacks, and can choose the wrong order."], "caution": "The crystal's structure or ground state is in some doubt; see the notes after the results.", "values": {"mean_charges_e": {"U": 1.52, "Co": -0.77, "Si": -0.15}, "charges_of_unlike_sites_e": {"Co1": -0.49, "Co2": -0.91, "Si1": -0.04, "Si2": -0.09, "Si3": -0.26}, "mean_basin_volumes_Å3": {"U": 19.0, "Co": 13.4, "Si": 13.9}}, "structure": {"cell": {"a": 9.6, "b": 10.904, "c": 5.648}, "sites": [["U", "8j", 0.2377, 0.369, 0], ["Co", "4a", 0, 0, 0.25], ["Co", "8j", 0.1202, 0.6366, 0], ["Si", "4b", 0.5, 0, 0.25], ["Si", "8g", 0, 0.2381, 0.25], ["Si", "8j", 0.1476, 0.105, 0]], "relaxed_in": "r²SCAN", "starting_structure": "a calculated one from the Materials Project"}, "ground_state": {"method": "r²SCAN", "program": "our DFT code", "energy_above_hull_meV_per_atom": 0, "magnetic_order": "antiferromagnetic"}, "notes_on_the_results": {"notes": ["The remaining notes are on the crystal's structure and ground state.", "The ground state's moments on uranium are the spins alone, without the orbital moments that spin–orbit coupling brings. The real moments on uranium, and their order, may be quite different, and in many such metals they vanish."]}, "run_times": {"this_property": ["Our DFT code, r²SCAN single point with Bader charges (40 atoms, 180 k-points, spin-polarised): 7.4 min on 16 vCPUs (AMD EPYC)."]}}